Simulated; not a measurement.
{"formula": "InGeF3", "space_group": "P2_1", "property": "relaxed structure and formation energy", "method": {"name": "r²SCAN+rVV10", "program": "dft", "known_error": "On layered crystals in our tests, it missed measured formation enthalpies by 0.08 eV per atom and volumes by 1.9% on average; but in 131 F-rich crystals, r²SCAN+rVV10, mostly without a U, made every volume smaller than the measured one, by 6% on average. Its competing phases and elements may have used any of our builds. Put on one zero, their energies agreed within 0.13 meV per atom in nine of ten, but about one magnetic run in fifty ended in another state."}, "notes": ["The hull is built from a list of measured and predicted phases of these elements, in the same method. Most of those were relaxed by a learned potential and then loosely by DFT, which in a few left the potential's cell as it was.", "A label such as F1 counts that element's sites, in the structure's order.", "The formation energy is relative to fcc In, diamond Ge and F₂ molecules.", "The gap of a halide in r²SCAN+rVV10 is typically 25 to 35% too narrow, by our tests."], "caution": "Some of these results are doubtful; see the notes after them.", "structure": {"cell": {"a": 4.71, "b": 8.016, "c": 4.832, "beta": 100.68}, "sites": [["In", "2a", 0.032, 0, 0.4898], ["Ge", "2a", 0.4434, 0.2398, 0.9621], ["F", "2a", 0.4152, 0.0698, 1.2183], ["F", "2a", 0.1587, 0.7273, 0.9549], ["F", "2a", 0.4455, 0.3932, 1.2447]], "relaxed_in": "r²SCAN+rVV10", "before_relaxation": {"source": "a calculated one from the Alexandria database", "space_group": "P2_1", "cell": {"a": 4.893, "b": 9.415, "c": 5.505, "beta": 111.43}, "sites": [["In", "2a", 0.1157, 0, 0.3594], ["Ge", "2a", 0.4738, 0.2111, 0.9199], ["F", "2a", 0.1558, 0.1297, 0.9897], ["F", "2a", 0.2702, 0.6934, 0.7289], ["F", "2a", 0.3483, 0.3972, 0.9693]]}}, "values": {"formation_energy_eV_per_atom": -2.053, "energy_above_hull_meV_per_atom": 220, "cohesive_energy_eV_per_atom": 3.93, "band_gap_eV": 2.02, "gap_is_direct": false, "least_direct_gap_eV": 2.58, "density_g_per_cm3": 4.53, "volume_Å3_per_atom": 17.93, "magnetic_order": "none", "dimensions_of_bonding": 2, "is_polar": true, "nearest_neighbours_Å": {"Ge–F": 1.84, "In–F": 2.48}, "neighbours": {"In": "4 F at 2.48 to 2.92 Å [InF₄, with angles of 67 to 173°; 1 more F at 3.01 Å]", "Ge": "3 F (2 at 1.84 and 1 at 1.86 Å) [GeF₃ trigonal pyramid]", "F1": "1 Ge at 1.86 Å and 1 In at 2.48 Å (Ge–F–In 132°)", "F2": "1 Ge at 1.84 Å and 1 In at 2.83 Å (Ge–F–In 112°)", "F3": "1 Ge at 1.84 Å and 2 In at 2.70 and 2.92 Å"}, "shortest_distances_of_other_pairs_Å": {"In–Ge": 3.32}, "lowest_mixture_of_other_formulas": [{"formula": "InF3", "space_group": "Pnma", "share_of_atoms": 0.8, "formation_energy_eV_per_atom": -2.841, "structure_is_by_analogy": true}, {"formula": "Ge", "share_of_atoms": 0.2}], "energy_above_that_mixture_meV_per_atom": 220}, "notes_on_the_results": {"notes": ["DFT reaches this structure both by itself and after a learned potential has taken the relaxation's first steps. No distortion of lower symmetry was looked for, except any that an order of spins or orbitals brings, so the crystal may be unstable against one.", "The crystal's relaxation moved far from the starting structure.", "Through its 4 F, In shares corners with 2 In (In–F–In 114°) and 4 Ge. Through its 3 F, Ge shares corners with 4 In.", "The strongest bonds, judged by their lengths, form layers, and the shortest contact between those is F–F at 2.83 Å.", "Another structure of this formula, one built by analogy in space group P2_1/m, lies 12 meV per atom below the crystal. That structure has a formation energy of −2.065 eV per atom and 18.1 Å³ per atom, and is listed with 10 atoms in its primitive cell. On its own mesh of k-points, that structure's gap is 2.9 eV in r²SCAN+rVV10.", "The InF₃ in the mixture lies 9 meV per atom below a measured form, which is in space group R-3c (COD 1535574).", "No moments survive from a start with parallel spins.", "The band gap is indirect, from Γ to the zone-boundary point k = (0.5, 0, 0). The least direct gap lies at the zone-boundary point k = (0.5, 0, 0). Here k is in the reciprocal axes of the conventional cell."]}, "run_times": {"relaxation_and_ground_state": ["The learned potential PET-MAD, first guess at the structure, which DFT may not use (10 atoms): 13 s on 4 vCPUs (Intel Xeon).", "r²SCAN+rVV10 single point, 2 runs (10 atoms, spin-polarised): 11 s (48 k-points) and 14 s (40 k-points) on 4 vCPUs.", "r²SCAN+rVV10 relaxation, 2 runs (10 atoms): 6 s (216 k-points, 2 steps) and 15 s (48 k-points, 11 steps) on 16 vCPUs (AMD EPYC).", "r²SCAN+rVV10 relaxation, 2 runs (10 atoms): 25 s (32 k-points, 12 steps) and 28 s (40 k-points, 8 steps) on 4 vCPUs (Intel Xeon).", "r²SCAN+rVV10 single point with band energies (10 atoms, 63 k-points, bands at 137 k-points): 10 s on 16 vCPUs (AMD EPYC).", "r²SCAN+rVV10 single point with band energies, 2 runs (10 atoms, 63 k-points): 9 s (bands at 11 k-points) and 23 s (bands at 22 k-points) on 4 vCPUs.", "Together these used 16 vCPU-minutes."]}}